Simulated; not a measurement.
{"formula": "Ni2HfSn", "space_group": "Fm-3m", "property": "sound speeds, the Debye temperature, and rough estimates of the thermal conductivity", "method": {"name": "Christoffel's equation for sound, starting from the crystal as relaxed in vdW-DF3-opt2", "program": "VASP 6.6.1", "run_in": "vdW-DF3-opt2", "by_quantity": ["Debye temperature, longitudinal speed of sound, transverse speed of sound: vdW-DF3-opt2, from the elastic constants"], "in_general": "The elastic constants, from strained cells in the ground state's own method, give the speeds and the Debye temperature. Cahill's model gives the conductivity of a glass, and Slack's formula a rough one for the crystal, with no scattering calculated and the anharmonicity guessed from Poisson's ratio. In our test on 51 measured crystals, with r²SCAN's elastic constants, Slack's was typically off by a factor of 2.6, either way. The ground state's own program gives the stresses. Our own scripts fit the elastic constants to them, and apply the published formulas."}, "structure": {"cell": {"a": 6.234}, "sites": [["Ni", "8c", 0.25, 0.25, 0.25], ["Hf", "4a", 0, 0, 0], ["Sn", "4b", 0.5, 0.5, 0.5]], "relaxed_in": "vdW-DF3-opt2", "starting_structure": "a measured one from the Crystallography Open Database"}, "values": {"longitudinal_sound_speed_of_a_polycrystal_in_km/s": 4.5, "shear_sound_speed_of_a_polycrystal_in_km/s": 2.1, "Debye_mean_of_the_sound_speeds_in_km/s": 2.32, "highest_sound_speed_in_any_direction_in_km/s": 4.85, "lowest_sound_speed_in_any_direction_in_km/s": 1.5, "acoustic_impedance_of_a_polycrystal_in_MRayl": 51.1, "Debye_temperature_from_the_elastic_constants_in_K": 279, "least_lattice_thermal_conductivity_at_300_K_by_Cahill's_model_in_W/(m_K)": 0.73, "lattice_thermal_conductivity_at_300_K_by_Slack's_formula_in_W/(m_K)": null}, "notes_on_the_results": {"notes": ["Sound, from the elastic constants by VASP's vdW-DF3-opt2: in a polycrystal 4.50 km/s lengthwise and 2.10 in shear, from a bulk modulus of 163 GPa, a shear modulus of 50.0 GPa and a density of 11.37 g/cm³. Its acoustic impedance is 51.1 MRayl.", "The three waves' speeds in km/s are 4.17, 2.63 and 2.63 along a. Over all directions they range from 1.50 to 4.85.", "Debye temperature: 279 K, from a mean speed of 2.32 km/s, which is over the single crystal's directions and weights the slowest waves most.", "Cahill's model gives 0.73 W/(m K) at 300 K for the conductivity that its lattice would have as a glass, which is roughly the least that it could have.", "In vdW-DF3-opt2 it is a metal, whose electrons carry and scatter heat, so Slack's estimate is left out."]}, "run_times": {"this_calculation": ["The learned potential PET-OMat, finite-difference Hessian to precondition DFT's relaxation, 2 runs (4 atoms): 9 s each on 4 vCPUs (AMD EPYC).", "VASP, vdW-DF3-opt2 relaxation in a fixed cell for the elastic constants, 2 runs (4 atoms, 17×17×17 k-mesh, 2 steps): 7.5 to 9.2 min each on 16 vCPUs (Intel Xeon).", "Together these used 4.5 vCPU-hours."]}}